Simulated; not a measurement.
{"formula": "CoAsO4", "space_group": "C2/m", "property": "spin–orbit splittings at the band edges", "method": {"name": "r²SCAN with spin–orbit coupling", "program": "dft", "known_error": "In our tests on 11 semiconductors with no atom heavier than tellurium, r²SCAN's split-off energies were typically 5% under the measured ones (in Carrier and Wei, arXiv:cond-mat/0403409), while its gaps are usually too narrow, and its spin splittings have had only one test against measurement (Sakano et al., arXiv:1205.3005)."}, "notes": ["The bands, and so the gap, were made self-consistent with spin–orbit coupling, with no atom moved.", "The crystal has an inversion, which with time reversal keeps every level twofold, so no band's spins are split.", "Coordinates of k are in the reciprocal axes of the conventional cell.", "The remaining notes are on the crystal's structure and ground state.", "In a compound of low-spin Fe, Co or Ni without moments, the gap in r²SCAN+U+rVV10 can be too wide as well as too narrow."], "caution": "The crystal's structure or ground state is in some doubt; see the notes after the results.", "values": {"r²SCAN_gap_without_the_coupling_eV": 1.92, "r²SCAN_gap_with_the_coupling_eV": 1.92, "valence_top_at": "near k = (0.96, 0.19, −0.48)", "conduction_bottom_at": "zone-boundary point k = (0, 0, 0.5)", "valence_spin_splitting_meV": 0, "valence_spin_splitting_coefficient_α_eV_Å": 0, "conduction_spin_splitting_meV": 0, "conduction_spin_splitting_coefficient_α_eV_Å": 0}, "structure": {"cell": {"a": 10.242, "b": 2.823, "c": 4.839, "beta": 118.79}, "sites": [["Co", "2a", 0, 0, 0], ["As", "2d", 0, 0.5, 0.5], ["O", "4i", 0.1095, 0, 0.4505], ["O", "4i", 0.3972, 0, 0.0756]], "relaxed_in": "r²SCAN+U+rVV10 (U = 2.3 eV on Co)", "starting_structure": "a calculated one from the Alexandria database"}, "ground_state": {"method": "r²SCAN+U+rVV10", "program": "dft", "energy_above_hull_meV_per_atom": 87, "magnetic_order": "none"}, "notes_on_the_results": {"notes": ["Without the coupling, neither edge is a threefold level that lies clear of the other bands, so no split-off energy is given.", "The remaining notes are on the crystal's structure and ground state.", "Another structure of this formula, one built by analogy with a form of RhAsO₄, in space group I4_1md, lies 68 meV per atom below the crystal."]}, "run_times": {"this_property": ["r²SCAN single point, 2 runs (6 atoms): 5 s (135 k-points) and 7 s (648 k-points) on 4 vCPUs (AMD EPYC).", "r²SCAN single point with band energies, 3 runs (6 atoms, 135 k-points): from 5 s (bands at 39 k-points) to 8 s (bands at 243 k-points) on 4 vCPUs (AMD EPYC), summing to 18 s.", "r²SCAN+SOC single point with band energies (6 atoms, 135 k-points, with a search for the band edges over many further k-points): 7 s on 16 vCPUs (AMD EPYC).", "Together these used 3.9 vCPU-minutes."]}}